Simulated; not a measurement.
{"formula": "Cu2MnGeS4", "space_group": "Pmn2_1", "property": "magnetic ordering temperature, exchange couplings and magnons", "method": {"name": "r²SCAN fit to collinear orders' energies, with a classical Monte Carlo", "program": "The DFT code and UppASD 6.0.2", "known_error": "On insulators in our tests, it came within a quarter of the measured ordering temperature for 8 of 17, and was mostly too high."}, "notes": ["The couplings are from the energies of collinear orders, with the relaxed crystal held. 17 runs were made, in cells of up to 32 atoms. The k-meshes have 16 to 36 points.", "The Curie–Weiss temperature is much rougher than an ordering temperature, and can have the wrong sign where couplings compete.", "A coupling's neighbours are the number of such pairs that an atom of its first site has, on average.", "With the same couplings, quantum spins S would have mean-field and Curie–Weiss temperatures (S + 1)/S times as large as these classical ones.", "For Cr, Mn, Fe and Ni, r²SCAN's couplings are about 1.2 to 2.2 times too strong (judging by Alaei et al., arXiv:2504.15764). Classical spins order too low, which partly hides that in the temperature.", "The remaining notes are on the crystal's structure and ground state.", "r²SCAN can choose the wrong magnetic order, or give one to a crystal that really has none."], "caution": "Some of these results are doubtful; see the notes after them.", "structure": {"cell": {"a": 7.569, "b": 6.467, "c": 6.216}, "sites": [["Cu", "4b", 0.2496, 0.1734, 0], ["Mn", "2a", 0, 0.3399, 0.494], ["Ge", "2a", 0, 0.6731, 0.9935], ["S", "2a", 0, 0.343, 0.8823], ["S", "2a", 0, 0.6866, 0.3552], ["S", "4b", 0.2385, 0.8402, 0.8669]], "relaxed_in": "r²SCAN", "starting_structure": "a calculated one from the Materials Project"}, "values": {"neel_temperature_K": 9.6, "mean_field_temperature_K": 24, "curie_weiss_temperature_K": -31, "model_keeps_the_order": true, "magnon_bandwidth_meV": 2.9, "fastest_magnon_speed_km_per_s": 2.1, "mean_spins_with_what_they_induce_μB": {"Mn": 5.0}, "chief_couplings": [{"pair": "Mn–Mn", "distance_Å": 5.32, "neighbours": 4, "spins": "half opposed", "J_meV": -0.5}, {"pair": "Mn–Mn", "distance_Å": 6.22, "neighbours": 2, "spins": "opposed", "J_meV": -0.94}, {"pair": "Mn–Mn", "distance_Å": 7.57, "neighbours": 2, "spins": "opposed", "J_meV": -2.14}]}, "measured": ["The measured magnetic order of its Mn atoms is antiferromagnetic, at low temperature (quoted by Messegee et al., “Multifunctional Cu2TSiS4 (T = Mn and Fe): Polar Semiconducting Antiferromagnets with Nonlinear Optical Property”).", "The measured Néel temperature of its Mn atoms is 8.3 K (quoted by Messegee et al., “Multifunctional Cu2TSiS4 (T = Mn and Fe): Polar Semiconducting Antiferromagnets with Nonlinear Optical Property”).", "A real order can be non-collinear, or repeat over a longer distance than any of the few arrangements that are calculated.", "Measured: Néel temperature 10 K (approximate)."], "ground_state": {"method": "r²SCAN", "program": "dft", "energy_above_hull_meV_per_atom": 0, "magnetic_order": "antiferromagnetic"}, "notes_on_the_results": {"notes": ["They are fitted to E = −Σ J e·e over pairs of unit vectors, so a positive J favours parallel spins. There are 6 couplings, out to 9.0 Å, which take in those of longer bonds. Of the couplings, 3 are too small to tell from none, and taken as none. The fit misses the energies by 0.34 meV per spin, where those energies span 7.5 meV per spin. So large a misfit could hide weak couplings that matter, so the results are rough.", "All of one atom's couplings add up to: Mn +6.15 meV. In such a sum each counts as positive where it favours this order. In the model, parallel spins lie 7.1 meV per spin above this order, with the structure held.", "In the model this order is stable against every small turn, so no spiral, canting or other order lies lower.", "Its layers or chains are hardly coupled, or their couplings cancel, and a lone layer or chain of such spins never quite orders. So the Monte Carlo's figure is only an estimate: the temperature at which the order spreads across the finite sample that was simulated, or across one of its layers. Whether and where the real crystal orders would depend on its anisotropy and on quantum fluctuations, which are left out.", "The magnons are from linear spin-wave theory without anisotropy. The long waves' speed in the slowest direction couldn't be settled.", "The remaining notes are on the crystal's structure and ground state.", "Without a U, the gap in r²SCAN of a compound with moments on an open d shell can be several times too narrow."]}, "run_times": {"this_property": ["r²SCAN single point, 7 runs (32 atoms, spin-polarised): from 22 s (18 k-points) to 2.1 min (3×3×3 k-mesh) on 16 vCPUs, summing to 5.5 min.", "r²SCAN single point, 10 runs (spin-polarised): from 28 s (16 atoms, 36 k-points) to 2.5 min (32 atoms, 18 k-points) on 4 vCPUs (AMD EPYC), summing to 17 min.", "UppASD, classical Heisenberg Monte Carlo temperature scan with the model's ground state and spin waves (4 spins and 16 couplings per cell, supercells of some thousands of spins): 36 s on 16 vCPUs (AMD EPYC).", "Together these used 2.7 vCPU-hours."]}}